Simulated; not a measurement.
{"series": "Capture at the levels of Ru_Zn in wurtzite ZnO", "what_changes": "the charge", "about": "These values are gathered from the members' own records, and the series may have further members that aren't given here. A pair of members is compared in the methods that have both. The methods disagree on it if two put it in opposite orders, each by more than any stated margin, and it's otherwise too close to tell if one is within that margin. Signs are counted likewise. A percentage is null where the mean size is within the margin. Agreement between methods doesn't show that they're right.", "quantities": [{"quantity": "the level above the valence band, in eV", "methods_and_checks": ["DFT, in supercells of 120 to 224 sites, with the screened hybrid HSE06, r²SCAN with 1/ε∞ of exact exchange (DD-r²SCAN), the middle-range hybrid HISS and plain r²SCAN. Each has its own band edges and its own curves, along the line between the two charges' minima. A small v is a vacancy. HSE06's levels passed their lab check, missing 55 measured ones, mostly in Si, Ge and GaN, by 0.13 eV on average (10% of the gap), while HISS's and r²SCAN's failed it. HSE06's differences within a host missed by 0.14 eV, nearly their own mean size, its only three in oxides were about 0.4 eV too shallow, and no gate oxide or silicon nitride was checked."], "members": [{"member": "(+3/+2)", "note": "It's outside the gap in r²SCAN.", "HSE06": 0.22, "DD-r²SCAN": 0.6, "HISS": 0.47, "r²SCAN": -0.31}, {"member": "(+1/0)", "note": "It's outside the gap in r²SCAN.", "HSE06": 2.22, "DD-r²SCAN": 2.68, "HISS": 2.54, "r²SCAN": 1.48}], "agreement": {"margin": 0.03, "all methods": {"on_each_pair's_order": {"disagree": 0}}, "DD-r²SCAN against HSE06": {"on_each_member's_sign": {"disagree": 0}, "on_each_pair's_order": {"disagree": 0}, "mean_difference": 0.42, "mean_absolute_difference_as_percent_of_the_mean_size": 34.4, "mean_absolute_difference_in_changes_between_members_as_percent_of_their_mean_size": 4.0}, "HISS against HSE06": {"on_each_member's_sign": {"disagree": 0}, "on_each_pair's_order": {"disagree": 0}, "mean_difference": 0.285, "mean_absolute_difference_as_percent_of_the_mean_size": 23.4, "mean_absolute_difference_in_changes_between_members_as_percent_of_their_mean_size": 3.5}, "r²SCAN against HSE06": {"on_each_pair's_order": {"disagree": 0}, "mean_difference": -0.635, "mean_absolute_difference_as_percent_of_the_mean_size": 52.0, "mean_absolute_difference_in_changes_between_members_as_percent_of_their_mean_size": 10.5}}}, {"quantity": "the mean of the two charges' relaxation energies, in eV", "methods_and_checks": ["DFT, in supercells of 120 to 224 sites, with the screened hybrid HSE06, r²SCAN with 1/ε∞ of exact exchange (DD-r²SCAN), the middle-range hybrid HISS and plain r²SCAN. Each has its own band edges and its own curves, along the line between the two charges' minima. A small v is a vacancy. These missed their lab check: 20 in HSE06, mostly in GaN, were too large by 0.17 eV on average (53% of their mean), as an offset and not a factor, though changes within a host were good to 28%."], "members": [{"member": "(+3/+2)", "note": "r²SCAN's rests on an extended curve.", "DD-r²SCAN": 0.85, "r²SCAN": 0.63}, {"member": "(+1/0)", "note": "r²SCAN's rests on an extended curve.", "HSE06": 0.83, "DD-r²SCAN": 0.85, "HISS": 0.9, "r²SCAN": 0.83}]}, {"quantity": "the classical barrier to capturing an electron, in eV, where the level is in the gap and the curves give one under 2.5", "methods_and_checks": ["DFT, in supercells of 120 to 224 sites, with the screened hybrid HSE06, r²SCAN with 1/ε∞ of exact exchange (DD-r²SCAN), the middle-range hybrid HISS and plain r²SCAN. Each has its own band edges and its own curves, along the line between the two charges' minima. A small v is a vacancy. These missed their lab check: half of 16 in HSE06 were 0.12 to 2.3 eV where the measured activation energy is under 0.09, so a high one doesn't show that the real capture is slow."], "members": [{"member": "(+3/+2)", "note": "DD-r²SCAN's rests on an extended curve."}, {"member": "(+1/0)", "HSE06": 0.08, "DD-r²SCAN": 0.01, "HISS": 0.0}]}, {"quantity": "the classical barrier to capturing a hole, in eV, where the level is in the gap and the curves give one under 2.5", "methods_and_checks": ["DFT, in supercells of 120 to 224 sites, with the screened hybrid HSE06, r²SCAN with 1/ε∞ of exact exchange (DD-r²SCAN), the middle-range hybrid HISS and plain r²SCAN. Each has its own band edges and its own curves, along the line between the two charges' minima. A small v is a vacancy. These missed their lab check: half of 16 in HSE06 were 0.12 to 2.3 eV where the measured activation energy is under 0.09, so a high one doesn't show that the real capture is slow."], "members": [{"member": "(+3/+2)", "DD-r²SCAN": 0.01, "HISS": 0.05}, {"member": "(+1/0)"}]}]}